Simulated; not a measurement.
{"formula": "Cu3Co4ZrO12", "space_group": "Immm", "property": "Bader charges", "method": {"name": "r²SCAN+U (U = 3 eV on Cu and 2.3 eV on Co), with Bader's analysis of the density", "program": "our DFT code", "known_error": "In our tests on over 100 crystals, our DFT code's and VASP's mean charges of an element differed by 0.01 e in the median, and by about 0.3 e at most, in perchlorates, where our DFT code's match a calculation with all the electrons."}, "notes": ["Sites are numbered by element in the order of the structure's list, and are given only where an element's atoms differ by 0.05 e or more.", "A Bader charge is not an oxidation state: in a salt it's usually smaller, and in an alloy it also counts how the atoms share the space.", "Our own script averages the atoms' charges, and gives any maximum of the density on a bond between two like atoms of a non-metal or metalloid to those atoms.", "Electrons between the atoms, as in an electride, count as an atom's unless the density has a maximum there.", "The remaining notes are on the crystal's structure and ground state.", "r²SCAN+U can choose the wrong magnetic order, or give one to a crystal that really has none.", "With a U, an order of the d orbitals can distort a crystal far more than it really does."], "caution": "The crystal's structure or ground state is in some doubt; see the notes after the results.", "structure": {"cell": {"a": 7.045, "b": 7.081, "c": 7.131}, "sites": [["Cu", "2a", 0, 0, 0], ["Cu", "2b", 0, 0.5, 0.5], ["Cu", "2c", 0.5, 0.5, 0], ["Co", "8k", 0.25, 0.25, 0.25], ["Zr", "2d", 0.5, 0, 0.5], ["O", "8l", 0, 0.3302, 0.2869], ["O", "8m", 0.2026, 0, 0.3323], ["O", "8n", 0.1732, 0.1989, 0]], "relaxed_in": "r²SCAN+U (U = 3 eV on Cu and 2.3 eV on Co)", "starting_structure": "a calculated one from the Open Quantum Materials Database"}, "values": {"mean_charges_e": {"Cu": 1.26, "Co": 1.57, "Zr": 2.65, "O": -1.06}, "charges_of_unlike_sites_e": {"Cu1": 1.28, "Cu2": 1.21, "Cu3": 1.28, "O1": -1.1, "O2": -1.03, "O3": -1.04}, "mean_basin_volumes_Å3": {"Cu": 8.9, "Co": 6.8, "Zr": 10.0, "O": 9.5}}, "ground_state": {"method": "r²SCAN+U", "program": "our DFT code", "energy_above_hull_meV_per_atom": 94, "magnetic_order": "ferromagnetic"}, "notes_on_the_results": {"notes": ["The remaining notes are on the crystal's structure and ground state.", "The crystal's relaxation began in space group Im-3 with 20 atoms in the primitive cell, and didn't keep that symmetry.", "The crystal comes out as a metal with its U, which suits insulators: a U favours moments, and an order of charges or orbitals that would open a gap can be missed."]}, "run_times": {"this_property": ["Our DFT code, r²SCAN+U single point with Bader charges (20 atoms, 500 k-points, spin-polarised): 2.0 min on 16 vCPUs (Intel Xeon)."]}}